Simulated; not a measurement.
{"film": "amorphous In–Ga–Zn oxide (In:Ga:Zn = 1:3:6)", "defect": "one H in an oxygen vacancy", "method": "Plane-wave PAW DFT in VASP 6.6.1, with the potentials In_d, Ga_d_GW, Zn, O and H, at 450 eV, in a periodic amorphous cell of about 72 metal atoms, made self-consistent at the one k-point (¼, ¼, ¼). Each run begins with a rough one in PBEsol, which in a charged cell gives a BRMIX warning, as it starts from neutral atoms. Every run is a single point at a structure that r²SCAN relaxed in our DFT code, in a cell that a learned potential had quenched. A defect's structure is a minimum from a search about one site. It needn't be the lowest there, nor its charge the stable one. The cell has one defect for about 100 O, and a uniform background cancels any charge. Its O are matched to the perfect film's by the least movement, which also names any vacant site, and a distance from the defect is from the nearest of that site and its H. r²SCAN and LAK are meta-GGAs, and HSE06 is a screened hybrid. A quadrupole coupling, as NMR sees it, is C_Q = eQV_zz/h, where V_zz is the largest principal value in size of the electric field gradient at the nucleus, with the atoms at rest and no spin. η is that tensor's asymmetry, from 0 to 1, and near 1 the sign of C_Q means little. Q is 2.85783 for ²H, −25.58 for ¹⁷O, 772 for ¹¹⁵In, 107 for ⁷¹Ga and 122 for ⁶⁷Zn, in mb (Pyykkö, Mol. Phys. 116, 1328, 2018), the last good to 8%. The cores are frozen, so their polarisation is left out. The atoms described are any H, any hydroxyl's O, the nearest metal to any H on metal and, where electrons are trapped, the nearby metal or pair of metals whose spheres gain most s electrons in r²SCAN. Beside an H, those must also match the metals that hold the electrons in our DFT code. If that leaves no O or no metal, the most changed one is added, which is that within 4 Å whose 1s level the defect moves most, up or down. In, Ga and Zn count as bonded to O within 2.65, 2.35 and 2.5 Å, and to H within 2.45, 2.2 and 2.25, and H to O within 1.3.", "film's_making": "The film is modelled by 8 cubic, periodic and stoichiometric cells of 154 atoms, with no surface and no hydrogen of their own. A learned potential cooled each from a melt, at 10 K/ps from 1,900 to 700 K, at no pressure. r²SCAN relaxed the cells to zero pressure, though a cube keeps a shear stress of about 1 GPa, and aged them: it put a vacancy (neutral, and +2) or a proton at each O, or a hydride beside each metal atom, relaxed, undid that and relaxed again, and kept any form that was over 0.04 eV lower with no O–O or metal–metal bond. A wider search can still find lower ones. A sputtered or ALD film isn't made so, and its structure may differ.", "known_errors": "Against PySCF's r²SCAN with all electrons in 11 small molecules, the gradients at In, Ga and Zn were on average 10 to 12% too small with the usual potentials, and 2 to 4% with semicore ones, which free the next s and p shells. With either they were about 4% too small at O, and 3% too large at H. In four cells of amorphous InGaZnO₄, semicore potentials raised In's by 10%, Ga's by 9% and Zn's by 4%. No value here is corrected for that. In five defects' cells with the usual potentials, a cutoff of 600 eV or four k-points moved an element's in r²SCAN by under 1% on average. No larger cell was tried, and no second code has repeated a film.", "lab_check": "Against seven measured couplings of Zn, Ga and O in crystalline oxides and hydroxides, r²SCAN's median miss was 20%, which misses our bar of 15%, LAK's 20% and HSE06's 18%. r²SCAN's were 20 to 26% too small at three Ga, 43% at the one Zn, and up to 17% too large at three O. With semicore potentials, which we tried afterwards, its median miss was 18%. We found none at In or H, or in a film.", "series": "Quadrupole couplings: single H atoms in oxygen vacancies in amorphous In–Ga–Zn oxide (In:Ga:Zn = 1:3:6)", "cell": {"name": "cell 5, site 100", "atoms_with_no_defect": "In7 Ga21 Zn42 O84", "side_Å": 12.36, "film's_density_g/cm³": 5.44}, "charge": "−1", "hydrogen_is": "H on metal", "metals_about_the_vacant_site_in_the_perfect_film": "GaZn3", "atoms_within_4_Å_of_the_defect_or_described_below,_by_their_numbers_in_this_cell,_xyz_in_Å": "the vacant site: -2.14 -1.08 2.87; H 153: 0.00 0.00 0.00; Ga 21: -1.58 -2.21 2.76; Ga 27: 1.26 0.24 -0.96; Ga 10: -3.75 -1.34 2.29; O 130: -0.50 -0.78 2.13; Zn 32: -0.08 -1.81 0.32; Zn 49: -0.85 0.74 3.40; O 80: 1.14 2.21 -0.12; O 78: 1.82 -1.64 -0.51; O 88: -0.85 -2.79 4.40; O 139: 0.42 0.35 -2.60; O 136: -1.90 1.85 -0.72; O 113: -2.51 1.69 2.46; O 90: -0.98 -2.34 -1.30; O 77: -4.83 0.06 2.95; O 127: -3.70 -0.77 0.41; O 124: -0.92 -3.31 1.37; O 144: -3.63 -1.01 5.44; Ga 18: -0.59 3.01 -0.37; Ga 16: 1.71 2.07 1.65; O 95: 2.42 0.42 2.06; Zn 57: 1.35 -1.23 2.72; O 84: 0.71 -0.34 4.40; Zn 59: -3.11 1.20 0.66; O 141: -5.05 -2.69 2.28; O 149: 3.16 0.53 -1.14; O 151: -1.42 1.23 5.29; Zn 34: -2.80 -1.68 -1.09; Ga 13: -2.23 -0.15 -6.07; Zn 31: -0.63 -1.38 -3.23; Ga 17: -4.88 0.22 4.80; Ga 25: 0.21 -1.74 5.52; O 146: -2.38 -0.61 -2.67; Zn 43: -2.34 1.29 -2.53; O 116: 0.25 2.41 2.83", "about_this_form": ["Its H is bonded as at charge +1, and metals nearby trap the two further electrons. Except in Ga-rich films with no In, such forms nearly always lie over their site's form at +1 in HSE06, even with the Fermi level at the conduction edge."], "nuclei": [{"nucleus": "²H of atom 153", "is": "an H on metal", "neighbours_(and_how_many_O_each_metal_has)": "Ga at 1.60 Å (4 O), Zn at 1.84 Å (4 O); nearest O at 2.32 and 2.49 Å", "C_Q_MHz": {"r²SCAN": 0.058, "LAK": 0.06, "HSE06": 0.059}, "η": {"r²SCAN": 0.56, "LAK": 0.56, "HSE06": 0.58}}, {"nucleus": "¹⁷O of atom 84", "is": "the most changed O within 4 Å", "neighbours_(and_how_many_O_each_metal_has)": "Ga at 1.86 Å (4 O), Zn at 1.91 Å (4 O), Zn at 2.00 Å (4 O), Zn at 2.14 Å (5 O)", "from_the_defect_Å": 3.31, "in_the_perfect_film": "Ga at 1.90 Å (4 O), Zn at 2.01 Å (4 O), Zn at 2.01 Å (4 O), Zn at 2.09 Å (5 O)", "moved_from_there_Å": 0.35, "in_the_perfect_film_in_r²SCAN": {"C_Q_MHz": 2.61, "η": 0.99}, "C_Q_MHz": {"r²SCAN": 2.13, "LAK": 2.08, "HSE06": 2.19}, "η": {"r²SCAN": 0.67, "LAK": 0.67, "HSE06": 0.69}}, {"nucleus": "⁷¹Ga of atom 27", "is": "the nearest metal to an H on metal", "neighbours": "O at 1.85, 1.93, 2.02 and 2.14 Å; H at 1.60 Å; nearest metal Zn at 2.77 Å", "from_the_defect_Å": 1.6, "in_the_perfect_film": "O at 1.85, 1.94, 1.97, 2.01 and 2.05 Å; nearest metal Zn at 2.88 Å", "moved_from_there_Å": 0.25, "in_the_perfect_film_in_r²SCAN": {"C_Q_MHz": -10.5, "η": 0.67}, "C_Q_MHz": {"r²SCAN": -22.6, "LAK": -22.9, "HSE06": 23.5}, "η": {"r²SCAN": 1.0, "LAK": 1.0, "HSE06": 0.98}}, {"nucleus": "⁷¹Ga of atom 10", "is": "a metal with a share of the trapped electrons", "neighbours": "O at 1.88, 1.89 and 1.96 Å; nearest metal Ga at 2.39 Å", "from_the_defect_Å": 1.73, "in_the_perfect_film": "O at 1.82, 1.86, 1.87 and 1.88 Å; nearest metal Zn at 2.98 Å", "moved_from_there_Å": 0.49, "s_electrons_gained_in_r²SCAN": 0.11, "in_the_perfect_film_in_r²SCAN": {"C_Q_MHz": -12.2, "η": 0.65}, "C_Q_MHz": {"r²SCAN": -27.2, "LAK": -28.5, "HSE06": -28.5}, "η": {"r²SCAN": 0.35, "LAK": 0.33, "HSE06": 0.34}}, {"nucleus": "⁷¹Ga of atom 21", "is": "a metal with a share of the trapped electrons", "neighbours": "O at 1.88, 1.90 and 1.90 Å; nearest metal Ga at 2.39 Å", "from_the_defect_Å": 1.27, "in_the_perfect_film": "O at 1.83, 1.84, 1.85 and 1.89 Å; nearest metal Ga at 2.96 Å", "moved_from_there_Å": 0.68, "s_electrons_gained_in_r²SCAN": 0.1, "in_the_perfect_film_in_r²SCAN": {"C_Q_MHz": 11.7, "η": 0.56}, "C_Q_MHz": {"r²SCAN": -19.6, "LAK": -20.9, "HSE06": -20.4}, "η": {"r²SCAN": 0.52, "LAK": 0.49, "HSE06": 0.52}}], "other_atoms_within_4_Å": {"columns": "the atom (and its neighbours), its distance from the defect in Å, C_Q in MHz in the perfect film in r²SCAN, the same here in r²SCAN, LAK and HSE06, and η here in r²SCAN", "rows": ["O 130 (GaZn3) 1.82 3.21 2.62 2.52 2.70 0.93", "Zn 32 (4 O and 1 H, was 4 O) 1.84 21.6 23.5 24.0 24.0 0.18", "Zn 49 (5 O) 2.29 12.8 18.3 18.7 18.4 0.47", "O 80 (Ga3Zn) 2.49 2.78 2.89 2.77 3.02 0.82", "O 78 (InGaZn2) 2.50 2.19 -1.84 -1.65 -1.99 0.98", "O 88 (Ga2Zn) 2.64 5.12 5.80 5.43 5.98 0.60", "O 139 (Ga2Zn) 2.65 4.43 4.13 3.90 4.33 0.42", "O 136 (GaZn2, was GaZn3) 2.75 4.15 5.88 5.51 6.04 0.40", "O 113 (Zn4) 2.82 1.77 1.67 1.61 1.67 0.63", "O 90 (InZn3) 2.85 -2.88 -2.27 -2.10 -2.44 0.79", "O 77 (Ga2Zn, was Ga2Zn2) 2.92 4.33 5.03 4.77 5.19 0.34", "O 127 (GaZn3) 2.93 2.86 -2.56 -2.44 -2.66 0.47", "O 124 (Ga2Zn) 2.96 -3.80 3.23 3.00 3.30 0.93", "O 144 (Ga2Zn) 2.97 4.72 4.53 4.36 4.64 0.65", "Ga 18 (4 O) 3.09 17.7 -19.4 -19.4 -20.4 0.74", "Ga 16 (4 O) 3.15 14.4 15.6 15.6 16.3 0.69", "O 95 (Ga2Zn) 3.21 4.44 4.40 4.16 4.56 0.78", "Zn 57 (4 O) 3.27 19.3 -15.8 -16.1 -16.5 0.49", "Zn 59 (4 O) 3.32 16.6 10.7 10.9 11.1 0.45", "O 141 (Ga2Zn) 3.38 5.38 4.83 4.43 5.04 0.39", "O 149 (InGa2) 3.40 5.11 5.13 4.76 5.37 0.52", "O 151 (Ga2Zn) 3.42 5.43 5.78 5.49 5.95 0.62", "Zn 34 (4 O, was 5 O) 3.45 16.5 -15.5 -15.7 -16.2 0.81", "Ga 13 (4 O) 3.54 -15.9 -13.7 -13.6 -14.1 0.92", "Zn 31 (5 O) 3.57 -30.5 -25.3 -26.0 -26.2 0.41", "Ga 17 (4 O) 3.59 14.1 8.5 8.6 9.1 0.60", "Ga 25 (4 O) 3.61 13.5 12.5 12.4 12.9 0.62", "O 146 (Zn4) 3.63 1.16 2.28 2.22 2.32 0.09", "Zn 43 (4 O, was 5 O) 3.68 -20.1 43.3 44.2 43.6 0.37", "O 116 (Ga2Zn2) 3.73 3.64 3.07 2.98 3.17 0.51"]}, "run_times": ["r²SCAN ground state, with core levels and field gradients, in VASP, 2 runs (154 atoms): 549 to 572 s each on 16 vCPUs (AMD EPYC).", "LAK ground state, with core levels and field gradients, in VASP (154 atoms): 725 s on 16 vCPUs (AMD EPYC).", "HSE06 ground state, with core levels and field gradients, in VASP (154 atoms): 2,217 s on 16 vCPUs (AMD EPYC)."]}